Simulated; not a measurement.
{"material": "KIn4", "space_group": "I4/mmm (139)", "method": "Plane-wave PAW DFT in our DFT code, on a perfect, fully ordered crystal, which may really be disordered, or stable only at another pressure or temperature. The main method, r²SCAN, relaxed it at 0 K within its space group, and searched its primitive cell for a lower electronic or magnetic state. Its Fermi surface is in r²SCAN, PBEsol, LAK (the meta-GGA of Lebeda, Aschebrock and Kümmel), HSE06 and r²SCAN with spin–orbit coupling, all from that structure and any moments, with no further search. Spin–orbit coupling is left out unless it's named. The interpolated bands were cut into sheets at a row of energies, for a thermal mean at 295 K, and Chambers's formula was summed over the electrons' semiclassical orbits on them, without magnetic breakdown. Except in any section on phonons, the scattering isn't calculated. Every state is assumed to have either the same mean free path λ or the same relaxation time, whose size then cancels from the weak-field Hall coefficient. In PBEsol and r²SCAN with spin–orbit coupling the sheets are the program's coarser ones, since the run with the usual ones failed. The Hall tensors for assumed scattering in PBEsol and r²SCAN with spin–orbit coupling, at 295 K, and any bands' parts of them, come instead from further runs, in which our own code summed the weak-field limit of Chambers's formula over the sheets' triangles, with no orbits. Those sheets were cut at the usual accuracy.", "definitions": "The Hall tensor R is that of E = (R B) × J, and is negative for electrons. Its mean is a third of its trace. The Hall density is 1/|eR|, from that mean, and counts the carriers only for a single round pocket. ρλ is the resistivity times an equal path, and its mean is that of the mean conductivity. The Hall mobility is the size of the mean R over the mean resistivity, so in an anisotropic metal it mixes directions. It's left out where the anisotropy is extreme, or puts it above the mobility for every choice of axes. The ballistic conductance is per area of the named plane. x lies along a, y in the plane of a and b, and z at right angles to both.", "tests": "Our tests, as shares of a Hall tensor's largest component (or of 0.5e-10 m³/C, if that is more), for assumed scattering: in the main method, finer meshes and sheets moved about 4,000 metals' tensors at 0 K by a median 0.3%, about one in 100 by over 10%, and the worst by 56%. Our own sum over the triangles stands in for the orbits where the usual sheets failed, where ρλ differs over tenfold between directions, or where the tensors at 0 and 295 K lie very far apart. In PBEsol, VASP with BoltzTraP2 repeated 131 cells of up to 8 atoms within a median 2.5% for equal paths and 5% for equal times, though a tenth were over about 20% off, and the worst 73%. The finer settings moved the mean transverse magnetoresistance at 100 T nm by a median 0.3% of itself and up to 20%, where it's over 0.001%. HSE06's k-mesh is twice as coarse as the others', and neither it nor the phonons' meshes were tested.", "lab_check": "Our Hall coefficients missed their lab check, which was fixed beforehand for equal paths. In 15 nonmagnetic compounds at room temperature, two of them silicides and none an aluminide, the main method's differed from the measured ones by a median 59%, with one sign wrong, and 5 of 14 elements' signs were wrong too. For equal times the compounds' differed by 57%, with no sign wrong. With the phonons' own scattering they differed by 39%, with no sign wrong, in the 14 that gave a value. Most of the measurements are of films or were read off figures, and three doubtful ones were left out. Other studies of three of our worst misses, which we looked for only afterwards, differ from those used by up to tenfold and lie nearer to ours, so these figures may overstate our errors up to twofold.", "series": ["Crystals in I4/mmm with 2+2 In and 1 X in the primitive cell: Hall coefficients"], "doubts": ["Some of these results are doubtful; see the notes after them."], "with_the_phonons'_scattering": "Its phonons weren't calculated, so its stability is unchecked too.", "Hall_coefficient_at_295_K_for_assumed_scattering_1e-10_m3_C": {"r²SCAN": {"equal_mean_free_paths": {"field along a": 1.27, "field along c": 3.46, "mean": 2.0}, "equal_relaxation_times": {"field along a": -1.68, "field along c": 1.47, "mean": -0.633}}, "PBEsol": {"equal_mean_free_paths": {"field along a": 2.08, "field along c": 2.63, "mean": 2.26}, "equal_relaxation_times": {"field along a": -0.804, "field along c": 1.11, "mean": -0.165}}, "LAK": {"equal_mean_free_paths": {"field along a": 0.464, "field along c": 4.12, "mean": 1.68}, "equal_relaxation_times": {"field along a": -2.13, "field along c": 1.96, "mean": -0.769}}, "HSE06": {"equal_mean_free_paths": {"field along a": 0.604, "field along c": 3.73, "mean": 1.64}, "equal_relaxation_times": {"field along a": -2.01, "field along c": 1.88, "mean": -0.714}}, "r²SCAN with spin–orbit coupling": {"equal_mean_free_paths": {"field along a": 2.02, "field along c": 3.34, "mean": 2.46}, "equal_relaxation_times": {"field along a": -0.536, "field along c": 0.975, "mean": -0.032}}}, "its_mean_for_equal_paths": {"sign": "All 5 methods with a value have it positive, though they share that assumption.", "range_across_methods_1e-10_m3_C": 0.82, "as_percent_of_their_mean_size": 41.0, "equal_times_give_the_opposite_sign_in": ["r²SCAN", "PBEsol", "LAK", "HSE06"]}, "from_that_mean": {"r²SCAN with spin–orbit coupling": {"sign": "as of holes", "Hall_density_1e22_per_cm3": 2.54, "Hall_density_per_atom": 0.762, "Hall_mobility_for_each_nm_of_path_cm2_V_s": 1.03}}, "by_band_in_r²SCAN_for_equal_paths": {"about": "The bands near the Fermi level, upwards in energy, but for those with next to no part. Two that a screw axis sticks together on a face of the zone count as one.", "bands": [{"percent_of_the_conductivity": 35.8, "part_of_the_mean_Hall_coefficient_1e-10_m3_C": 10.4}, {"percent_of_the_conductivity": 64.2, "part_of_the_mean_Hall_coefficient_1e-10_m3_C": -8.39}]}, "magnetoresistance": {"about": "The rise of the resistivity in a field, in % and to no finer than 0.001, for equal paths. It depends only on the field times the path. A mean is over fields and currents along x, y and z. These values have no lab check.", "transverse_mean": {"r²SCAN": {"100 T nm": 3.3, "1000 T nm": 83.0}, "PBEsol": {"100 T nm": 3.7, "1000 T nm": 88.0}, "LAK": {"100 T nm": 3.1, "1000 T nm": 73.0}, "HSE06": {"100 T nm": 3.2, "1000 T nm": 81.0}, "r²SCAN with spin–orbit coupling": {"100 T nm": 3.1, "1000 T nm": 80.0}}, "longitudinal_mean": {"r²SCAN": {"100 T nm": 1.3, "1000 T nm": 19.0}, "PBEsol": {"100 T nm": 1.4, "1000 T nm": 19.0}, "LAK": {"100 T nm": 1.3, "1000 T nm": 18.0}, "HSE06": {"100 T nm": 1.3, "1000 T nm": 18.0}, "r²SCAN with spin–orbit coupling": {"100 T nm": 1.2, "1000 T nm": 18.0}}, "in_r²SCAN_at_100_T_nm": {"field along x": {"current along x": 0.9, "current along y": 1.3, "current along z": 5.1}, "field along y": {"current along x": 1.3, "current along y": 0.9, "current along z": 5.1}, "field along z": {"current along x": 3.6, "current along y": 3.6, "current along z": 2.2}}}, "Fermi_surface": {"r²SCAN": {"rho_lambda_1e-16_ohm_m2": {"along a": 17.7, "along c": 61.5, "mean": 23.2}, "mean_speed_1e5_m_s": 10.3, "ballistic_conductance_1e15_S_m2": {"(001)": 0.171, "(100)": 0.393, "(110)": 0.375, "(101)": 0.373, "(111)": 0.363}}, "PBEsol": {"rho_lambda_1e-16_ohm_m2": {"along a": 17.3, "along c": 45.2, "mean": 21.8}, "mean_speed_1e5_m_s": 9.58, "ballistic_conductance_1e15_S_m2": {"(001)": 0.203, "(100)": 0.407, "(110)": 0.389, "(101)": 0.39, "(111)": 0.378}}, "LAK": {"rho_lambda_1e-16_ohm_m2": {"along a": 17.8, "along c": 74.9, "mean": 23.8}, "mean_speed_1e5_m_s": 10.4, "ballistic_conductance_1e15_S_m2": {"(001)": 0.156, "(100)": 0.389, "(110)": 0.37, "(101)": 0.368, "(111)": 0.358}}, "HSE06": {"rho_lambda_1e-16_ohm_m2": {"along a": 17.6, "along c": 68.0, "mean": 23.4}, "mean_speed_1e5_m_s": 11.2, "ballistic_conductance_1e15_S_m2": {"(001)": 0.163, "(100)": 0.393, "(110)": 0.376, "(101)": 0.372, "(111)": 0.365}}, "r²SCAN with spin–orbit coupling": {"rho_lambda_1e-16_ohm_m2": {"along a": 18.1, "along c": 66.0, "mean": 23.9}, "mean_speed_1e5_m_s": 9.99, "ballistic_conductance_1e15_S_m2": {"(001)": 0.164, "(100)": 0.385, "(110)": 0.365, "(101)": 0.365, "(111)": 0.354}}}, "at_0_K": {"Hall_coefficient_1e-10_m3_C": {"r²SCAN": {"equal_mean_free_paths": {"field along a": 1.31, "field along c": 3.52, "mean": 2.04}, "equal_relaxation_times": {"field along a": -1.66, "field along c": 1.55, "mean": -0.588}}}, "largest_change_of_a_component_with_finer_meshes_and_sheets_in_r²SCAN": {"equal_mean_free_paths": {"1e-10_m3_C": 0.003, "percent_of_the_largest_component": 0.1}, "equal_relaxation_times": {"1e-10_m3_C": 0.006, "percent_of_the_largest_component": 0.3}}}, "copper_calculated_likewise": {"Hall_coefficient_at_295_K_1e-10_m3_C": {"with_the_phonons'_scattering": {"r²SCAN": -0.399, "PBEsol": -0.389, "RPBE": -0.477}, "equal_mean_free_paths": {"r²SCAN": -0.357, "PBEsol": -0.358, "LAK": -0.35, "HSE06": -0.375}, "equal_relaxation_times": {"r²SCAN": -0.452, "PBEsol": -0.453, "LAK": -0.444, "HSE06": -0.472}}, "transverse_magnetoresistance_at_100_T_nm_percent": {"r²SCAN": 0.027, "PBEsol": 0.027, "LAK": 0.027, "HSE06": 0.028}}, "structure_in_r²SCAN": {"conventional_cell": {"lengths_A": [4.8602, 4.8602, 12.7111], "angles_deg": [90.0, 90.0, 90.0]}, "primitive_vectors_A": [[-2.4301, 2.4301, 6.3555], [2.4301, -2.4301, 6.3555], [2.4301, 2.4301, -6.3555]], "fractional_sites": [["K", 0.0, 0.0, 0.0], ["In", 0.75, 0.25, 0.5], ["In", 0.25, 0.75, 0.5], ["In", 0.3876, 0.3876, 0.0], ["In", 0.6124, 0.6124, 0.0]]}, "notes_on_the_results": {"doubts": ["The mean Hall coefficient's sign depends on the scattering: r²SCAN's for equal paths is the opposite of that for equal times, and so may be wrong.", "In r²SCAN its bands' parts of the mean Hall coefficient for equal paths nearly cancel, so unequal scattering could change even its sign.", "In r²SCAN its ρλ differs 3.5-fold between directions, so a polycrystal's Hall coefficient can lie far from this mean."]}, "run_times": ["r²SCAN relaxation of the crystal, with a search for lower electronic states, in our DFT code (5 atoms): 262 s on 32 vCPUs (Intel Xeon).", "r²SCAN Fermi sheets at 295 K, with their orbits in a magnetic field, in our DFT code (5 atoms): 292 s on 16 vCPUs (AMD EPYC).", "r²SCAN Fermi sheets at 0 K, with their orbits in a magnetic field, in our DFT code, 2 runs (5 atoms): 27 to 56 s each on 16 vCPUs (AMD EPYC, Intel Xeon).", "PBEsol Fermi sheets at 295 K, with their orbits in a magnetic field, in our DFT code, in which at least one calculation stopped for want of memory: 107 s on 16 vCPUs (Intel Xeon).", "PBEsol Fermi sheets at 295 K, with their orbits in a magnetic field, in our DFT code (5 atoms): 115 s on 16 vCPUs (Intel Xeon).", "LAK Fermi sheets at 295 K, with their orbits in a magnetic field, in our DFT code (5 atoms): 191 s on 16 vCPUs (Intel Xeon).", "HSE06 Fermi sheets at 295 K, with their orbits in a magnetic field, in our DFT code (5 atoms): 186 s on 16 vCPUs (Intel Xeon).", "r²SCAN with spin–orbit coupling Fermi sheets at 295 K, with their orbits in a magnetic field, in our DFT code, in which at least one calculation stopped for want of memory: 91 s on 16 vCPUs (AMD EPYC 9755).", "r²SCAN with spin–orbit coupling Fermi sheets at 295 K, with their orbits in a magnetic field, in our DFT code (5 atoms): 47 s on 16 vCPUs (Intel Xeon).", "PBEsol Fermi sheets at 295 K, for the sum over their triangles, in our DFT code (5 atoms): 378 s on 16 vCPUs (Intel Xeon).", "r²SCAN with spin–orbit coupling Fermi sheets at 295 K, for the sum over their triangles, in our DFT code, 2 runs (5 atoms): 121 to 303 s each on 16 vCPUs (AMD EPYC)."]}